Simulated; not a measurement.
{"property": "how strain changes a point defect's energies", "host": "zinc-blende ZnSe", "formula": "ZnSe", "defect": "Al on a site of Zn paired with a vacancy of Zn", "symbol": "Al_Zn–v_Zn", "method": "Plane-wave PAW DFT, in a supercell of 256 sites with one k-point away from Γ, Gaussian smearing of 0.01 eV and no symmetry, at 0 K and without vibrations, dispersion or spin–orbit coupling. Each charge starts from its own lowest site, structure and spin, which a search of many sites, rebonded shapes and random moves had found in r²SCAN and HSE06, without strain and with an older build. Other low shapes or spins were tried again here, and any that came lower was taken. HSE06 relaxed the atoms to 0.005 eV/Å without strain, and to 0.01 at each strain of the series. DD-r²SCAN and r²SCAN each moved the atoms again, without strain. Each method has its own lattice and elastic constants, and its cutoff's middle is 390 eV in HSE06, 450 eV in DD-r²SCAN and 450 eV in r²SCAN. DD-r²SCAN is a dielectric-dependent global hybrid on r²SCAN, whose 15.6% of exact exchange is the inverse of r²SCAN's optical permittivity. G₀W₀ gives only the slope of the host's gap, on r²SCAN's orbitals and lattice and among 6×6×6 k-points. Each relaxed cell was searched for lower electronic states, with an open shell's net spin held. A strained one starts from the unstrained structure and magnetic order, so another form may come lower under strain. Dipoles come from the stress less the perfect supercell's, averaged over the defect's own symmetry. Charged formation energies have Kumagai and Oba's correction, with r²SCAN's static permittivity and its slope in the strain. Their dipoles take the band edge's own slope, in place of the program's estimated offset.", "known_error": "Against measurements, and as a share of their mean size, HSE06 missed the volumes of 12 dopants in Si, Ge, GaAs and diamond by 20% on average, the pressure shifts of 16 levels in Si, Ge, GaAs and InP by 19%, and the traceless dipoles of 6 defects in Si and diamond by 26%, with every clear sign right. Most of those levels' shifts are largely the band's own. No other host was checked, and so no oxide or nitride.", "definitions": "Strain and stress are positive in tension. The conventional cell's a lies along x and its b in the plane of x and y, and tensors are listed as xx, yy, zz, yz, xz and xy. The elastic dipole is minus the formation energy's slope in the strain, with the atoms' chemical potentials fixed. The relaxation volume is that energy's slope in the pressure, where 1 Å³ is 6.24 meV/GPa. It's the crystal's change of volume at a fixed number of sites. An atom's listed neighbours are only its nearest, and may leave out bonds that are over about a tenth longer. So these volumes and the series leave out the new site that a vacancy's atom may take elsewhere, which its formation volume and enthalpy would include. A charged defect's values depend on where its electrons go, and have the Fermi level tied to the valence band's top unless they name the conduction band. Where a strain splits either edge, dipoles and slopes take its mean, while the series takes the highest valence state and the lowest conduction one. Under biaxial strain the crystal is a film on the named plane with a free face, and under uniaxial stress a bar along the named direction with free sides, both by linear elasticity. Slopes are for the printed orientation under each equivalent plane or direction. The series takes at each sign the one that lowers the energy most, as if the defect could turn. Each charge is oriented and turned by itself, so the difference of two charges' printed slopes needn't be a level's.", "notes": ["By the search it can also take the charge +1, at which it wasn't strained."], "host_crystal": {"space_group": "F-43m", "a_b_c_Å": {"HSE06": [5.701, 5.701, 5.701], "DD-r²SCAN": [5.664, 5.664, 5.664], "r²SCAN": [5.667, 5.667, 5.667]}, "volume_per_atom_Å3": {"HSE06": 23.16, "DD-r²SCAN": 22.71, "r²SCAN": 22.74}, "bulk_modulus_GPa": {"HSE06": 62, "DD-r²SCAN": 67, "r²SCAN": 65}, "elastic_constants_in_HSE06_GPa": {"C11": 87, "C12": 50, "C44": 40}, "band_gap_eV": {"HSE06": 2.34, "DD-r²SCAN": 2.82, "r²SCAN": 1.88}, "gap_under_pressure_meV_per_GPa": {"HSE06": 72.1, "DD-r²SCAN": 69.9, "r²SCAN": 65.6, "G₀W₀": 77.5}, "dipole_to_add_per_unit_charge_for_the_conduction_band_in_HSE06_eV": [4.5, 4.5, 4.5, 0.0, 0.0, 0.0]}, "states": [{"charge": 0, "net_spin_μB": 1, "structure_in_HSE06": {"point_group_within_0.04_Å": "m", "in_words": "One Al has 4 Se at 2.36 to 2.43 Å, and lies on a site of Zn, which in the perfect crystal has 4 neighbours at a mean 2.47 Å. A site of Zn, which in the perfect crystal has 4 neighbours at a mean 2.47 Å, is empty, with 3 Se at 2.29 to 2.41 Å and 1 Se at 2.64 Å from its middle. The largest moments, in μB, are 0.64 on Se.", "nearest_atoms_Å": ["Al 0.03 -1.41 -1.41", "Se -1.32 2.78 0.11", "Se -1.32 0.11 2.78", "Se 1.31 -0.01 -0.01", "Se 1.37 -2.85 -2.85", "Se -1.41 -0.04 -2.81", "Se -1.41 -2.81 -0.04", "Se 1.47 2.95 2.95"]}, "Bader_charges_and_volumes_in_HSE06": "Al +2.21 e and 6.5 Å³; the perfect host's Se -0.86 e and 31.6 Å³; the perfect host's Zn +0.86 e and 14.7 Å³", "elastic_dipole_eV": {"HSE06": [-3.9, -2.6, -2.6, -0.3, -1.4, -1.4], "DD-r²SCAN": [-4.2, -2.9, -2.9, -0.5, -1.5, -1.5], "r²SCAN": [-5.7, -3.8, -3.8, 0.0, -1.4, -1.4]}, "relaxation_volume_Å3": {"HSE06": -7.9, "DD-r²SCAN": -8.0, "r²SCAN": -10.9}, "slopes_of_the_formation_energy": {"meV_per_%_of_biaxial_strain": {"(0 0 1), (0 1 0)": {"HSE06": 35, "DD-r²SCAN": 37, "r²SCAN": 51}, "(1 0 0)": {"HSE06": 7, "DD-r²SCAN": 8, "r²SCAN": 8}}, "meV_per_%_of_strain_under_uniaxial_stress": {"[1 1 0], [1 0 1]": {"HSE06": 31, "DD-r²SCAN": 34, "r²SCAN": 40}, "[1 -1 0], [1 0 -1]": {"HSE06": 4, "DD-r²SCAN": 4, "r²SCAN": 12}, "[0 1 1]": {"HSE06": 7, "DD-r²SCAN": 9, "r²SCAN": 5}, "[0 1 -1]": {"HSE06": 1, "DD-r²SCAN": 0, "r²SCAN": 4}}}}, {"charge": -1, "net_spin_μB": 0, "structure_in_HSE06": {"point_group_within_0.04_Å": "m", "in_words": "One Al has 4 Se at 2.35 to 2.44 Å, and lies on a site of Zn, which in the perfect crystal has 4 neighbours at a mean 2.47 Å. A site of Zn, which in the perfect crystal has 4 neighbours at a mean 2.47 Å, is empty, with 4 Se at 2.32 to 2.41 Å from its middle.", "nearest_atoms_Å": ["Al 0.03 -1.41 -1.41", "Se -1.36 2.76 0.08", "Se 1.31 2.75 2.75", "Se -1.36 0.07 2.76", "Se 1.30 -0.01 -0.01", "Se 1.37 -2.85 -2.85", "Se -1.42 -0.05 -2.82", "Se -1.42 -2.82 -0.05"]}, "Bader_charges_and_volumes_in_HSE06": "Al +2.21 e and 6.5 Å³", "elastic_dipole_eV": {"HSE06": [-4.9, -4.5, -4.5, 0.3, 0.0, 0.0], "DD-r²SCAN": [-5.2, -4.8, -4.8, 0.3, 0.0, 0.0], "r²SCAN": [-5.1, -4.8, -4.8, 0.3, 0.0, 0.0]}, "relaxation_volume_Å3": {"HSE06": -11.9, "DD-r²SCAN": -11.8, "r²SCAN": -12.0}, "relaxation_volume_with_the_Fermi_level_at_the_conduction_band_Å3": {"HSE06": -23.5, "DD-r²SCAN": -23.0, "r²SCAN": -22.5}, "slopes_of_the_formation_energy": {"meV_per_%_of_biaxial_strain": {"(0 0 1), (0 1 0)": {"HSE06": 42, "DD-r²SCAN": 43, "r²SCAN": 43}, "(1 0 0)": {"HSE06": 33, "DD-r²SCAN": 35, "r²SCAN": 35}}, "meV_per_%_of_strain_under_uniaxial_stress": {"[1 1 0], [1 -1 0], [1 0 -1], [1 0 1]": {"HSE06": 21, "DD-r²SCAN": 22, "r²SCAN": 22}, "[0 1 1]": {"HSE06": 13, "DD-r²SCAN": 15, "r²SCAN": 15}, "[0 1 -1]": {"HSE06": 20, "DD-r²SCAN": 20, "r²SCAN": 21}}}}], "levels": [{"transition": "(0/-1)", "above_the_valence_band_eV": {"HSE06": 0.41, "DD-r²SCAN": 0.53, "r²SCAN": 0.18}, "growth_of_its_distance_from_the_valence_band_meV_per_GPa": {"HSE06": -26, "DD-r²SCAN": -23, "r²SCAN": -7}, "growth_of_its_distance_from_the_conduction_band_meV_per_GPa": {"HSE06": 98, "DD-r²SCAN": 93, "r²SCAN": 73}}], "agreement_of_the_methods": "Each of the defect's volumes and slopes has 3 methods. Of the 15 that aren't close to zero, they agree on every sign, and their range is a median 13% of the largest size. They agree on the order of the charges' volumes.", "series_in_HSE06": {"hydrostatic_pressure": {"volume_change_%": [-1.5, 0.0, 1.5], "pressure_GPa": [0.97, 0.0, -0.9], "band_gap_eV": [2.405, 2.338, 2.271], "charge_0": {"change_in_formation_energy_meV": [-55, 0, 37], "mean_distance_from_Al_to_its_4_nearest_Se_Å": [2.407, 2.416, 2.424], "mean_distance_from_an_empty_site_of_Zn_to_its_neighbours_Å": [2.358, 2.41, 2.459]}, "charge_-1": {"change_in_formation_energy_meV": [-78, 0, 63], "mean_distance_from_Al_to_its_4_nearest_Se_Å": [2.408, 2.416, 2.425], "mean_distance_from_an_empty_site_of_Zn_to_its_neighbours_Å": [2.304, 2.343, 2.384]}, "(0/-1)_above_the_valence_band_eV": [0.384, 0.408, 0.433]}, "biaxial_strain_on_(0 0 1)_unless_another_is_named": {"strain_%": [-2.0, -1.0, 0.0, 1.0, 2.0], "stress_GPa": [-1.68, -0.82, 0.0, 0.77, 1.49], "volume_change_per_unit_strain": 0.85, "band_gap_eV": [2.349, 2.346, 2.338, 2.247, 2.16], "rise_of_the_valence_top_beyond_its_mean_slope_meV": [60, 28, 0, 51, 98], "what_spin–orbit_coupling_would_add_to_that_rise_meV": [1, 0, 0, -23, -39], "charge_0": {"plane": ["(0 0 1)", "(0 0 1)", null, "(1 0 0)", "(1 0 0)"], "change_in_formation_energy_meV": [-121, -46, 0, 2, -8], "mean_distance_from_Al_to_its_4_nearest_Se_Å": [2.404, 2.41, 2.416, 2.419, 2.423], "mean_distance_from_an_empty_site_of_Zn_to_its_neighbours_Å": [2.316, 2.376, 2.41, 2.434, 2.461]}, "charge_-1": {"plane": ["(0 0 1)", "(0 0 1)", null, "(1 0 0)", "(1 0 0)"], "change_in_formation_energy_meV": [-164, -76, 0, -23, -51], "mean_distance_from_Al_to_its_4_nearest_Se_Å": [2.406, 2.411, 2.416, 2.42, 2.424], "mean_distance_from_an_empty_site_of_Zn_to_its_neighbours_Å": [2.301, 2.322, 2.343, 2.368, 2.394]}, "(0/-1)_above_the_valence_band_eV": [0.364, 0.377, 0.408, 0.383, 0.364]}, "uniaxial_stress_along_[1 1 0]_unless_another_is_named": {"strain_%": [-1.0, 0.0, 1.0], "stress_GPa": [-0.81, 0.0, 0.78], "volume_change_per_unit_strain": 0.43, "band_gap_eV": [2.31, 2.338, 2.292], "rise_of_the_valence_top_beyond_its_mean_slope_meV": [45, 0, 26], "what_spin–orbit_coupling_would_add_to_that_rise_meV": [-20, 0, -5], "charge_0": {"direction": ["[1 1 0]", null, "[0 1 -1]"], "change_in_formation_energy_meV": [-39, 0, -1], "mean_distance_from_Al_to_its_4_nearest_Se_Å": [2.413, 2.416, 2.418], "mean_distance_from_an_empty_site_of_Zn_to_its_neighbours_Å": [2.386, 2.41, 2.421]}, "charge_-1": {"direction": ["[1 1 0]", null, "[0 1 1]"], "change_in_formation_energy_meV": [-68, 0, -14], "mean_distance_from_Al_to_its_4_nearest_Se_Å": [2.414, 2.416, 2.418], "mean_distance_from_an_empty_site_of_Zn_to_its_neighbours_Å": [2.333, 2.343, 2.357]}, "(0/-1)_above_the_valence_band_eV": [0.378, 0.408, 0.394]}}, "run_times": ["r²SCAN relaxation and search for lower states of the perfect supercell, in the DFT code (256 atoms): 343 s on 32 vCPUs (Intel Xeon).", "r²SCAN relaxation, in the DFT code, 3 runs (255 atoms): 432 to 828 s each on 32 vCPUs (AMD EPYC 9755, Intel Xeon 6975P-C).", "HSE06 relaxation and search for lower states of the perfect supercell, in the DFT code (256 atoms): 89 s on one H100.", "HSE06 relaxation and search for lower states, in the DFT code, 2 runs (255 atoms): 100 to 114 s each on one H100.", "HSE06 relaxations and searches for lower states under strain of the perfect supercell, in the DFT code, 6 runs (256 atoms): 170 to 339 s each on one H100.", "HSE06 relaxations and searches for lower states under strain, in the DFT code, 2 runs (255 atoms): 809 to 855 s each on one H100.", "DD-r²SCAN relaxation and search for lower states of the perfect supercell, in the DFT code (256 atoms): 132 s on one H100.", "DD-r²SCAN relaxation and search for lower states, in the DFT code, 2 runs (255 atoms): 142 to 155 s each on one H100.", "r²SCAN relaxation and search for lower states, in the DFT code, 2 runs (255 atoms): 710 to 2,295 s each on 32 vCPUs (AMD EPYC 9755)."]}